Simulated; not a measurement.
{"formula": "ZrSn2Se4", "space_group": "Pbam", "property": "Bader charges", "method": {"name": "r²SCAN+rVV10, with Bader's analysis of the density", "program": "our DFT code", "known_error": "In our tests on over 100 crystals, our DFT code's and VASP's mean charges of an element differed by 0.01 e in the median, and by about 0.3 e at most, in perchlorates, where our DFT code's match a calculation with all the electrons."}, "notes": ["Sites are numbered by element in the order of the structure's list, and are given only where an element's atoms differ by 0.05 e or more.", "A Bader charge is not an oxidation state: in a salt it's usually smaller, and in an alloy it also counts how the atoms share the space.", "Our own script averages the atoms' charges, and gives any maximum of the density on a bond between two like atoms of a non-metal or metalloid to those atoms.", "The values leave out spin–orbit coupling."], "caution": "The crystal's structure or ground state is in some doubt; see the notes after the results.", "structure": {"cell": {"a": 7.953, "b": 12.875, "c": 3.896}, "sites": [["Zr", "2a", 0, 0, 0], ["Sn", "4h", 0.1628, 0.3479, 0.5], ["Se", "4g", 0.1099, 0.8011, 0], ["Se", "4h", 0.2237, 0.0505, 0.5]], "relaxed_in": "r²SCAN+rVV10", "starting_structure": "a calculated one from the Alexandria database"}, "values": {"mean_charges_e": {"Zr": 2.04, "Sn": 0.92, "Se": -0.97}, "charges_of_unlike_sites_e": {"Se1": -0.93, "Se2": -1.02}, "mean_basin_volumes_Å3": {"Zr": 13.6, "Sn": 27.3, "Se": 32.7}}, "ground_state": {"method": "r²SCAN+rVV10", "program": "our DFT code", "energy_above_hull_meV_per_atom": 38, "magnetic_order": "none"}, "notes_on_the_results": {"notes": ["The remaining notes are on the crystal's structure and ground state.", "At its size, the gap in r²SCAN+rVV10 is typically 20 to 40% too narrow, by our tests, and can be under half the real one."]}, "run_times": {"this_property": ["Our DFT code, r²SCAN+rVV10 single point with Bader charges (14 atoms, 120 k-points): 20 s on 16 vCPUs (AMD EPYC)."]}}